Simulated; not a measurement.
{"formula": "Hf8MoPt2", "space_group": "C2/m", "property": "plasma frequency and Fermi velocity", "method": {"name": "r²SCAN", "program": "The DFT code and BoltzTraP2 26.3.1", "known_error": "In our tests on 28 metals, its plasma frequencies missed the measured ones by 13% in the median and were mostly too high, most of all in the magnets Fe and FeSn, at 1.7 and 2.6 times the measured."}, "notes": ["BoltzTraP2 interpolated the bands from 288 irreducible k-points. The sums over the Fermi surface are at 300 K, without spin–orbit coupling. The plasma frequency is Drude's, unscreened. All electrons are taken to have one mean free path λ, which isn't calculated. Correlations that make electrons heavier are left out."], "values": {"plasma_frequency_eV": 2.33, "rms_fermi_velocity_1e5_m_per_s": 2.8, "resistivity_times_mean_free_path_1e-16_ohm_m2": 27.5, "lowest_plasma_frequency_eV": 1.76, "highest_plasma_frequency_eV": 3.07, "resistivity_times_mean_free_path_along_best_axis_1e-16_ohm_m2": 17.0, "resistivity_times_mean_free_path_along_worst_axis_1e-16_ohm_m2": 47.3}, "structure": {"cell": {"a": 15.702, "b": 4.681, "c": 6.244, "beta": 99.29}, "sites": [["Hf", "4i", 0.0876, 0, 0.4485], ["Hf", "4i", 0.1646, 0, 0.9548], ["Hf", "4i", 0.3125, 0, 0.6918], ["Hf", "4i", 0.4707, 0, 0.2488], ["Mo", "2a", 0, 0, 0], ["Pt", "4i", 0.2961, 0, 0.2706]], "relaxed_in": "r²SCAN", "starting_structure": "a calculated one from the Alexandria database"}, "ground_state": {"method": "r²SCAN", "program": "dft", "energy_above_hull_meV_per_atom": 81, "magnetic_order": "none"}, "notes_on_the_results": {"notes": ["The plasma frequency is 3.07 eV along c, 1.96 along b and 1.76 normal to the bc plane, with a root mean square of 2.33. On their own k-mesh, these sums have 0.55 states per eV and atom at the Fermi level.", "The resistivity times λ is 17.0 × 10⁻¹⁶ Ω m² along c, 34.3 along b and 47.3 normal to the bc plane, with a harmonic mean of 27.5."]}, "run_times": {"this_property": ["r²SCAN single point with band energies, 3 runs (11 atoms, 200 k-points): from 19 s (bands at 104 k-points) to 50 s (bands at 288 k-points) on 16 vCPUs (Intel Xeon), summing to 1.9 min.", "BoltzTraP2, band interpolation and Boltzmann transport, 2 runs (11 atoms, 8 bands): 3 s (104 irreducible k-points) and 3 s (288 irreducible k-points) on 4 vCPUs (AMD EPYC).", "Together these used 31 vCPU-minutes."]}}